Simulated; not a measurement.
{"fragment": "Ta(CH3)3Cl2", "formula": "TaC3H9Cl2", "covered_by": "Si*, 18 in the cell, or 11.8 a nm²", "face": "TaSi₂(10-12)", "about": "Part of a network of reactions for the thermal atomic layer deposition of TaSi2 on itself. The slab was cut from the crystal at rev-vdW-DF2's lattice (a = 4.800, c = 6.586 Å), and is 7.6 Å thick, with its lowest 52% of atoms held and Si outermost. In rev-vdW-DF2 it had the lowest surface energy of 24 endings of 6 low-index faces that aren't polar, each in its smallest cell, at chemical potentials midway between those of the film's equilibria with its two neighbouring solids. In rev-vdW-DF2's tests of this slab with Cl, CO and an adatom, a finer k-mesh than the energies' moved an energy of adsorption by up to 0.009 eV (0.6%), a wider cell (where the site was the same) by 0.01 eV (0.7%), and more held layers by 0.06 eV (3.8%), where the percentages are of those energies' mean size.", "method": "Plane-wave PAW DFT in our DFT code. rev-vdW-DF2 made the structures and vibrations, from starts that learned potentials proposed, and r²SCAN+rVV10, optB88-vdW and RPBE are single points on those structures. optB88-vdW is close kin to rev-vdW-DF2, so their agreement shows little. RPBE has no dispersion, so it binds large fragments too weakly, to the slab and to each other. A star marks what is adsorbed. Energies are electronic, with no zero-point energy unless they say so. PET-MAD ran with D3 dispersion. The slab is Ta27Si60, with its lowest 45 atoms held, in a cell of 1.53 nm² by 27.5 Å, with a dipole correction. Its k-mesh is 2×2 shifted for structures and 3×3 shifted for energies, which are extrapolated from a Gaussian smearing of 0.2 eV. Each energy had a search for lower electronic states. rev-vdW-DF2's also tested for a magnet, and the other methods have spin only where it found one. In a bond or a structure the slab's atoms are marked (s) and the layer's (l), and z is from the slab's highest atom under the layer alone. Atoms count as bonded within 1.22 times the sum of their covalent radii plus 0.1 Å, and hollows of different stacking aren't told apart. Wavenumbers are with the slab held still, so by the reduced mass the stretch of a bond to one of its atoms is too low, by up to about half where that atom is much the lighter. The layer is held still too, so the stretch of a heavy atom's bond to one of its light atoms can be several times too low. The layer serves as the surface. Its atoms stay near their places in the lowest arrangement found in which all touch the slab, and none of the slab's moves by over about 1.8 Å. Each energy is taken against that layer alone. Whatever the equation names is added to the whole layer. Whether such a layer would form, or last at a process's temperature, isn't tested here.", "the_layer_alone_in_rev-vdW-DF2": {"copies_by_their_bonds": {"Si to 1 Si and 1 Ta": 5, "Si to 3 Si and 1 Ta": 4, "Si to 2 Si and 2 Ta": 4, "Si to 1 Si": 2, "Si to 4 Si and 2 Ta": 1, "Si to 1 Si and 2 Ta": 1, "no bond to the slab": 1}, "contacts_of_bonding_length_between_copies": {"Si–Si": 20}, "it_rebuilds_the_face": "It moves atoms of the slab by up to about 1.6 Å."}, "known_errors": ["Against 9 binding energies of H, O and small molecules on Ru, Rh and Ir, derived from measurements, the mean absolute error was 0.33 eV (29% of the mean size) in rev-vdW-DF2, 0.49 (43%) in r²SCAN+rVV10, 0.33 (29%) in optB88-vdW and 0.29 (25%) in RPBE. In rev-vdW-DF2, all of them were too strong. RPBE's error is mostly that of NH₃ and two alkanes, which it binds too weakly or not at all. In rev-vdW-DF2, 7 differences between them of over 0.2 eV (0.61 on average) were 25% off, and 100% had the right sign. So rev-vdW-DF2 missed our pass mark (0.2 eV and 25%, with differences under 50% off and 85% right in sign). Trends between faces are barely tested. No measured case had a halogen, a precursor or a large ligand, or was on Mo or a compound.", "In all 26 whole reactions that were checked against tabulated enthalpies (of metal halides, carbonyls and RuO₄), all four methods put the way from the gaseous precursor to the film too far uphill, by a mean 1.6 to 1.9 eV a molecule (47% to 57% of the mean size). Their spread doesn't show this error, and how it's shared among the steps is unknown.", "That check is of clean faces. Among spectators only two values were checked, water's binding among O on Ru and CO's barrier to burning among O on Rh (with 0.44 of a layer, against the measured 0.5), and the mean absolute error was 0.18 eV (20% of the mean size) in rev-vdW-DF2, 0.33 (37%) in r²SCAN+rVV10, 0.18 (21%) in optB88-vdW and 0.27 (30%) in RPBE. These are too few for a pass.", "A lower arrangement may exist. A fragment that is no step's reactant has seldom had such a start.", "Of 161 random states and tops on covered faces, a search twice as long from another seed found one lower by over 0.1 eV for 29 (18%), by 1.12 eV at most, and only a higher one for 25. It found one for 1 of the 2 that had none.", "In 14 random cases with no spin in the narrower cells, VASP's r²SCAN+rVV10 gave the saddles' heights over their two ends within 0.008 eV of this program's on average (1.0% of their mean size), and 0.04 eV at worst."], "search": "The learned potential PET-MAD relaxed 112 starts, and then 96 changes to the lowest. The starts brought the free molecule down onto the layer, and as that could bond its centre to the surface, 72 more were docked. Another learned potential relaxed the lowest again, with more starts. DFT relaxed 5 of the proposed structures.", "reaction": "Ta(CH3)3Cl2(g) → Ta(CH3)3Cl2*", "its_energy_eV": {"covered": {"rev-vdW-DF2": -0.74, "r²SCAN+rVV10": -0.73, "optB88-vdW": -0.88, "RPBE": 0.52, "range": "1.40 eV, 195% of their mean size (0.15 eV without RPBE)", "signs": "differ, but only by RPBE's"}, "clean": {"rev-vdW-DF2": -1.25, "r²SCAN+rVV10": -1.26, "optB88-vdW": -1.09, "RPBE": 0.88}}, "rise_from_the_clean_face_eV": {"rev-vdW-DF2": 0.5, "r²SCAN+rVV10": 0.53, "optB88-vdW": 0.21, "RPBE": -0.35, "range": "0.88 eV, 221% of their mean size (0.32 eV without RPBE)", "signs": "differ, but only by RPBE's"}, "in_rev-vdW-DF2": {"bonded": "Ta to 1 Si", "bonded_on_the_clean_face": "Ta to 3 Si and 3 Ta; C to 1 Si; C to 1 Ta; H to 1 Ta; Cl to 1 Ta (×2)", "bonds_to_the_slab_Å": {"Ta1–Si(l)": [2.97]}, "own_bonds_Å": {"Ta1–C2": 2.17, "Ta1–C6": 2.18, "Ta1–C10": 2.18, "Ta1–Cl14": 2.33, "Ta1–Cl15": 2.34}, "bader_charge_e": -0.18, "bader_charges_e": {"Ta1": 2.22, "C2": -0.45, "C6": -0.45, "C10": -0.44, "Cl14": -0.56, "Cl15": -0.57}, "work_function_eV": {"the_layer_alone": 4.92, "with_it": 4.95}, "wavenumbers_cm-1": "24 26 34 40 53 67 107 110 123 153 179 186 203 221 227 239 325 329 458 471 499 547 591 621 625 646 694 1148 1154 1173 1363 1367 1371 1374 1379 1379 2852 2856 2925 2949 2953 2993 2996 2999 3026", "structure_Å": "Ta1 0.00 0.00 3.67; C2 0.73 0.16 5.70; H3 0.25 0.98 6.25; H4 1.82 0.34 5.68; H5 0.56 -0.79 6.24; C6 -1.75 -1.30 3.60; H7 -1.59 -2.31 3.20; H8 -2.69 -0.89 3.18; H9 -1.92 -1.40 4.69; C10 1.24 1.22 2.34; H11 0.74 1.91 1.65; H12 1.77 1.85 3.09; H13 2.00 0.64 1.79; Cl14 1.43 -1.83 3.44; Cl15 -1.40 1.86 3.95; Si(l) -0.83 -0.53 0.86"}, "run_times": ["a search for a fragment's layers with the learned potential PET-MAD (120 atoms): 3,167 s on 16 vCPUs (AMD EPYC).", "anneals by molecular dynamics, and relaxations with a learned potential, and not DFT (105 atoms): 94 s on one shared H100.", "relaxations with a learned potential, and not DFT, 2 runs (105 to 120 atoms): 2 to 10 s each on one shared H100.", "rev-vdW-DF2 relaxation of a slab in our DFT code, 9 runs (105 to 120 atoms): 73 to 1,417 s each on 16 vCPUs (AMD EPYC, Intel Xeon).", "rev-vdW-DF2 single point on a slab in our DFT code, with a search for lower electronic states, 4 runs (105 to 120 atoms): 32 to 478 s each on 16 vCPUs (AMD EPYC).", "a search for a fragment's poses with the learned potential PET-MAD (120 atoms): 1,586 s on 16 vCPUs (Intel Xeon).", "r²SCAN+rVV10 single point on a slab in our DFT code, with a search for lower electronic states, 2 runs (105 to 120 atoms): 258 to 628 s each on 16 vCPUs (AMD EPYC, Intel Xeon).", "optB88-vdW single point on a slab in our DFT code, with a search for lower electronic states, 2 runs (105 to 120 atoms): 71 to 74 s each on 16 vCPUs (AMD EPYC).", "RPBE single point on a slab in our DFT code, with a search for lower electronic states, 2 runs (105 to 120 atoms): 73 to 79 s each on 16 vCPUs (AMD EPYC).", "rev-vdW-DF2 force constants of an adsorbate by finite differences in our DFT code, 3 runs (120 atoms): 837 to 2,017 s each on 16 vCPUs (AMD EPYC, Intel Xeon)."]}